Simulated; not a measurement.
{"formula": "Sr4AsPCl2", "space_group": "P2/m", "property": "band gap", "method": {"name": "HSE06, without phonons or spin–orbit coupling, but for the values that name the coupling", "program": "dft", "known_error": "In our tests on 150 semiconductors to which it gave 1 to 4 eV, HSE06 missed the measured gap by 0.3 eV on average, and was up to about 1 eV too narrow in ionic ones."}, "notes": ["Coordinates of k are in the reciprocal axes of the conventional cell."], "values": {"band_gap_eV": 2.02, "gap_type": "direct", "valence_top_at": "Γ", "conduction_bottom_at": "Γ", "least_direct_gap_eV": 2.02, "band_gap_with_spin_orbit_eV": 1.99}, "structure": {"cell": {"a": 7.465, "b": 4.451, "c": 7.711, "beta": 110.14}, "sites": [["Sr", "2m", 0.223, 0, 0.7377], ["Sr", "2n", 0.2242, 0.5, 0.2448], ["As", "1a", 0, 0, 0], ["P", "1f", 0, 0.5, 0.5], ["Cl", "1e", 0.5, 0.5, 0], ["Cl", "1g", 0.5, 0, 0.5]], "relaxed_in": "r²SCAN+rVV10", "starting_structure": "a calculated one from the Alexandria database"}, "ground_state": {"method": "r²SCAN+rVV10", "program": "dft", "energy_above_hull_meV_per_atom": 19, "band_gap_eV": 1.57, "magnetic_order": "none"}, "notes_on_the_results": {"notes": ["The conduction bands are as low at the zone-boundary point k = (0.5, 0.5, −0.5), to within 0.01 eV.", "The gap with spin–orbit coupling is HSE06's, less the 0.03 eV that the coupling takes from the gap in r²SCAN on this structure."]}, "run_times": {"this_property": ["HSE06 single point with band energies (8 atoms, 45 k-points, bands at 8 k-points): 24 s on 16 vCPUs (Intel Xeon).", "r²SCAN single point, 2 runs (8 atoms): 7 s (45 k-points) and 32 s (168 k-points) on 4 vCPUs (Intel Xeon).", "r²SCAN single point with band energies, 3 runs (8 atoms, 45 k-points): from 7 s (bands at 10 k-points) to 34 s (bands at 108 k-points) on 4 vCPUs (Intel Xeon), summing to 71 s.", "r²SCAN+SOC single point with band energies (8 atoms, 45 k-points, with a search for the band edges over many further k-points): 23 s on 16 vCPUs (Intel Xeon).", "Together these used 20 vCPU-minutes.", "Of these, the runs added for a study of the band edges with spin–orbit coupling (methods run: r²SCAN, r²SCAN+SOC) used 13 vCPU-minutes.", "A calculation may also rest on runs that weren't added for it."]}}